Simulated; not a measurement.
{"formula": "Cs3Rb2KI6", "space_group": "C2/m", "property": "orbital make-up of the electronic states", "method": {"name": "r²SCAN+rVV10, with Löwdin's projections of the states", "program": "our DFT code", "known_error": "In our tests on 61 crystals, our DFT code and VASP agreed within 0.05 eV on a centre and 1 point on a share nine times in ten, but another choice of orbitals often changes a share by 10 to 60% of itself, and typically moves a centre by 0.1 eV, or by 0.3 for an early metal's d and 0.7 for a metal's p."}, "notes": ["Our DFT code projects the states on free atoms' orbitals, made orthogonal by Löwdin's method, and our own script averages over energy, so counts and shares are approximate.", "A shell's centre is the mean energy of the middle 80% of its filled states, over all its element's atoms, and its marks are the means around their 10% and 90% points. Its count includes its share of the bonds, so a formally empty shell has one too.", "Energies are from the valence-band top, and states are counted down to −17 eV. A shell may have gaps between its marks, so its centre is a mean and needn't be a level. Weight in a distant band can pull a mark far out, and the centre too.", "The shares of the highest filled and the lowest empty state are means over any states that are degenerate with them. Those within 0.3 eV can differ, since a flatter band nearby can outweigh that state.", "The empty d shell of Cs isn't projected on, so the other atoms' shares take in part of that weight.", "These states are calculated without spin–orbit coupling, which would split Cs 5p, I 5p and Rb 4p.", "The remaining notes are on the crystal's structure and ground state.", "The gap of a halide in r²SCAN+rVV10 is typically 25 to 35% too narrow, by our tests.", "With spin–orbit coupling a gap in r²SCAN+rVV10 is usually too narrow, so it needn't be nearer the real one than the gap without."], "caution": "Some of these results are doubtful; see the notes after them.", "values": {"filled_shells": {"Cs 5p": {"electrons_per_atom": 6.0, "centre_eV": -6.89, "lower_mark_eV": -7.0, "upper_mark_eV": -6.8}, "Rb 4p": {"electrons_per_atom": 6.0, "centre_eV": -9.34, "lower_mark_eV": -9.5, "upper_mark_eV": -9.3}, "K 3p": {"electrons_per_atom": 6.0, "centre_eV": -12.28, "lower_mark_eV": -12.3, "upper_mark_eV": -12.2}, "I 5p": {"electrons_per_atom": 5.8, "centre_eV": -0.41, "lower_mark_eV": -0.8, "upper_mark_eV": -0.2}}, "shares_within_0.3_eV_of_the_valence_band_top_percent": {"I 5p": 98, "the rest": 2}, "shares_within_0.3_eV_of_the_conduction_band_bottom_percent": {"I 5p": 2, "the rest": 98}, "shares_of_the_highest_filled_state_percent": {"I 5p": 99, "the rest": 1}, "shares_of_the_lowest_empty_state_percent": {"the rest": 100}}, "structure": {"cell": {"a": 22.972, "b": 5.241, "c": 10.556, "beta": 103.82}, "sites": [["Cs", "2a", 0, 0, 0], ["Cs", "4i", 0.3319, 0, 0.6651], ["Rb", "4i", 0.3346, 0, 0.1678], ["K", "2c", 0, 0, 0.5], ["I", "4i", 0.1597, 0, 0.5898], ["I", "4i", 0.1704, 0, 0.0754], ["I", "4i", 0.498, 0, 0.2667]], "relaxed_in": "r²SCAN+rVV10", "starting_structure": "a calculated one from the Alexandria database"}, "ground_state": {"method": "r²SCAN+rVV10", "program": "our DFT code", "energy_above_hull_meV_per_atom": 25, "magnetic_order": "none"}, "notes_on_the_results": {"notes": ["The highest energy at which Cs 5p holds most of the states is −6.77 eV, and the next band begins 5.70 eV above that. The highest energy at which Rb 4p holds most of the states is −9.22 eV, and the next band begins 2.20 eV above that. The highest energy at which K 3p holds most of the states is −12.22 eV, and the next band begins 1.45 eV above that.", "The rest of the states lies in shells that aren't named, such as most elements' outer s, or in no orbital, as between the atoms. At the conduction-band bottom it is so large that the named shells are a poor description. Most metals' empty p shells aren't projected on, so their neighbours' counts and shares take in part of that weight."]}, "run_times": {"this_property": ["Our DFT code, r²SCAN+rVV10 single point with density of states (12 atoms, 75 k-points, 726-point k-mesh for the density of states): 1.9 min on 16 vCPUs (Intel Xeon)."]}}